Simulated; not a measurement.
{"formula": "PbZrO3", "space_group": "Cm", "property": "elastic stiffness", "method": {"name": "r²SCAN, from the stresses under small strains with the atoms relaxed, at 0 K", "program": "dft", "known_error": "In our tests of r²SCAN on semiconductors and insulators without moments, the bulk modulus was typically 6% from the measured one (167 crystals), and the shear modulus 4%, mostly too high (57)."}, "notes": ["The values leave out spin–orbit coupling.", "The remaining notes are on the crystal's structure and ground state.", "The gap in r²SCAN is typically 20 to 30% too narrow, by our tests.", "With spin–orbit coupling a gap in r²SCAN is usually too narrow, so it needn't be nearer the real one than the gap without."], "caution": "Some of these results are doubtful; see the notes after them.", "structure": {"cell": {"a": 8.39, "b": 8.267, "c": 4.203, "beta": 90.6}, "sites": [["Pb", "2a", 0, 0, 0], ["Pb", "2a", 0.4837, 0, 0.9485], ["Zr", "4b", 0.2133, 0.2505, 0.5209], ["O", "2a", 0.1613, 0, 0.5526], ["O", "2a", 0.7129, 0, 0.5795], ["O", "4b", 0.1873, 0.233, 0.0392], ["O", "4b", 0.4516, 0.2193, 0.5635]], "relaxed_in": "r²SCAN", "starting_structure": "a calculated one from the Materials Project"}, "values": {"bulk_modulus_GPa": null, "shear_modulus_GPa": null, "young_modulus_GPa": null, "poisson_ratio": null, "elastically_stable": null, "elastic_constants_GPa": null, "density_g_per_cm3": 7.89}, "measured": ["Measured on PbZrO3 (Pbam): density 8.3 g/cm³."], "ground_state": {"method": "r²SCAN", "program": "dft", "energy_above_hull_meV_per_atom": 38, "magnetic_order": "none"}, "notes_on_the_results": {"notes": ["A strain of about 1% moves atoms by up to 0.39 Å, and that cell ends about 3 meV per atom below the relaxed crystal. So the crystal is unstable, or only a small barrier keeps it from a lower structure, and there are no reliable elastic constants. Atoms of the site O4, counting that element's sites in the structure's order, move furthest, one of them roughly along b, under the strain ε₂ = +1%, ε₆ = +1.5% (x along a and y in the plane of a and b).", "A linear fit to the stresses all the same gives, in GPa, C₁₁ = 167, C₁₂ = 47.8, C₁₃ = 98.4, C₂₂ = 106, C₂₃ = 68.7, C₃₃ = 206, C₄₄ = 33.0, C₅₅ = 64.4, C₆₆ = 34.3, C₁₅ = 13.6, C₂₅ = 1.6, C₃₅ = 14.8, C₄₆ = 31.4 (atoms relaxed under strains of about 1%, x along a and y in the plane of a and b). Hill's mean of those gives a bulk modulus of 93.4 GPa and a shear modulus of 26.8 GPa. These numbers may be far off, and don't count as results.", "That fit includes the lower structure's stress, so its numbers aren't this crystal's.", "The remaining notes are on the crystal's structure and ground state.", "The crystal's relaxation began in space group Pm with 20 atoms in the primitive cell, and ended within 0.03 Å of the higher symmetry of space group Cm."]}, "run_times": {"this_property": ["r²SCAN relaxation in a fixed cell for the elastic constants, 8 runs (10 atoms, 128 k-points): from 12 s (6 steps) to 38 s (12 steps) on 16 vCPUs (AMD EPYC), summing to 3.2 min."]}}